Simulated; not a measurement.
{"formula": "PdCrIrO6", "space_group": "P-31c", "property": "magnetic moments under pressure", "method": {"name": "r²SCAN, from cells of slightly less and more volume with the shape and atoms relaxed, at 0 K", "program": "dft", "known_error": "In our tests of r²SCAN on three strongly magnetic metals, the net moment's fall with pressure was within 12% of the measured one in two of them, but three times too small in YFe₂, and in 29 crystals whose d ln m/d ln V was 1 or more, another meta-GGA found no magnetic order in half, and typically differed by a factor of two in the rest."}, "notes": ["The values leave out spin–orbit coupling.", "The remaining notes are on the crystal's structure and ground state.", "Without a U, r²SCAN can turn an insulating oxide or halide with moments into a metal.", "The magnetic orders were compared without spin–orbit coupling, which is strong on Ir, and can change which is lowest.", "r²SCAN can give a metal moments that are too large, or that the real one lacks, and can choose the wrong order."], "structure": {"cell": {"a": 4.942, "c": 8.699}, "sites": [["Pd", "2b", 0, 0, 0], ["Cr", "2c", "1/3", "2/3", 0.25], ["Ir", "2d", "2/3", "1/3", 0.25], ["O", "12i", -0.0064, 0.3481, 0.6273]], "relaxed_in": "r²SCAN", "starting_structure": "a calculated one from the Alexandria database"}, "values": {"log_moment_slope_with_log_volume": 1.74, "hydrostatic_bulk_modulus_GPa": 185}, "ground_state": {"method": "r²SCAN", "program": "dft", "energy_above_hull_meV_per_atom": 80, "magnetic_order": "ferrimagnetic"}, "notes_on_the_results": {"notes": ["With 2% less and more volume (steps of 0.02 in ln V), and the shape and atoms relaxed, in the same magnetic order, the pressure changes by +3.98 and −3.43 GPa, which is a bulk modulus of 185 GPa. Each 1% of volume changes a by 0.27% and c by 0.46%.", "The integral of the spin density's size, which is 0.43 μB per atom, changes by −3.11% when squeezed and by +3.84% when stretched, so d ln m/d ln V is 1.74. The net moment doesn't change."]}, "run_times": {"this_property": ["r²SCAN relaxation in a fixed cell, 5 runs (18 atoms, 600 k-points, spin-polarised): from 24 s (2 steps) to 43 s (4 steps) on 16 vCPUs (AMD EPYC), summing to 2.6 min."]}}